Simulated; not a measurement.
{"formula": "Mg2Rh3Ga2", "space_group": "C2/m", "property": "optical response and colour of a metal", "method": {"name": "r²SCAN", "program": "dft", "known_error": "In our tests on 21 metals, its reflectance near 633 nm missed the measured one by 4 percentage points in the median, but by 19 to 28 in copper, TiN and AuAl₂, and in an earlier test by 38 in VN."}, "notes": ["The spectrum is that of independent particles, without local fields or spin–orbit coupling. The free electrons' damping isn't calculated, but taken as 0.1 eV. The transitions between bands are smeared by 0.1 eV, and their lifetimes, which would smooth peaks and dips, are left out.", "A reflectance is a flat surface's at normal incidence, and the colour is that of its mirror reflection in daylight. They and ε are means over polarisations. The film is free-standing and has that mean ε, and the sunlight is AM1.5G. The sphere is far smaller than the wavelength, and a value for a range is a mean over photon energy.", "The lowest plasmon is taken as the first energy at which ε₁ rises through zero with an ε₂ under 2, or under 5 if that zero is sharp. The strongest peak of energy loss can lie far higher. Over 8 eV ε₁ often grazes zero, so the plasmon can be many eV wide, and another zero could have counted. Its energy hasn't been tested against measurement."], "values": {"unscreened_plasma_energy_of_free_electrons_eV": 4.86, "least_unscreened_plasma_energy_over_polarisations_eV": 4.06, "polarisation_of_plasmon_and_onset": "in the direction in which the crystal conducts best", "lowest_plasmon_eV": 16.97, "interband_onset_eV": null, "reflectance_percent": {"450 nm": 48, "550 nm": 55, "633 nm": 54, "650 nm": 54}, "permittivity_at_633_nm": {"ε1": -2.4, "ε2": 17}, "interband_ε2": {"0.5 eV": 44, "0.75 eV": 34, "1 eV": 30, "1.25 eV": 24, "1.5 eV": 20, "2 eV": 17, "3 eV": 9.3, "5 eV": 6.3}, "plasmonic_quality_−ε1/ε2_at_633_nm": 0.14, "colour_CIELAB": {"L*": 79, "a*": -3, "b*": 6, "C*": 7}, "sunlight_absorbed_by_an_opaque_piece_percent": 41, "daylight_through_a_10_nm_film_percent": 28, "width_of_hyperbolic_range_eV": 0.0, "absorption_of_a_small_sphere_in_water_um2_per_um3": {"400 to 700 nm": 21, "700 to 1350 nm": 6.4}, "mean_interband_ε2_from_800_to_2500_nm": 30}, "structure": {"cell": {"a": 7.556, "b": 4.335, "c": 7.534, "beta": 119.22}, "sites": [["Mg", "4i", 0.3981, 0, 0.1378], ["Rh", "2a", 0, 0, 0], ["Rh", "4i", 0.1997, 0, 0.7151], ["Ga", "4i", 0.176, 0, 0.3763]], "relaxed_in": "r²SCAN", "starting_structure": "a calculated one from the Alexandria database"}, "ground_state": {"method": "r²SCAN", "program": "dft", "energy_above_hull_meV_per_atom": 108, "magnetic_order": "none"}, "notes_on_the_results": {"notes": ["The free electrons' plasma energy is 4.86 eV (5.3 at 21° from a, 5.2 along b and 4.1 at 50° from c). The plasmon is given for light polarised in the direction in which the crystal conducts best. That polarisation's ε₁ first rises through zero at 5.07 eV, but with an ε₂ of 5.2 that is too damped to count as a plasmon. The lowest zero that is sharp, or has little loss, is the plasmon at 16.97 eV.", "For light polarised in the direction in which the crystal conducts best, the ε₂ of the transitions between bands is already over 1 at 0.3 eV, the lowest energy that is looked at, so no onset is given. A clear window, in which it stays under 1 just above the plasmon, is looked for only where the plasmon lies under 5 eV.", "At 633 nm, depending on the polarisation, the reflectance runs from 51 to 58%, a contrast of 7 points.", "The absorption of a small sphere of it in water has no strong, clear peak between 0.5 and 5 eV, but rises to 59 μm² per μm³ by 5 eV. The sphere's plasmon needs ε₁ near −3.5 and a small ε₂.", "From 3.57 eV to 6.64 eV, ε₁ is negative for one polarisation and positive for another, and that is the widest of several such stretches. But to count as hyperbolic it has to be larger in size than ε₂ in both, and no such range is 0.05 eV wide. Within that stretch it comes nearest at 4.69 eV, where ε is −1.0 + 5.0i at 13° from a and 1.3 + 6.3i at 42° from c."]}, "run_times": {"this_property": ["r²SCAN single point with independent-particle optics (7 atoms, 576 k-points, 288-point k-mesh for the optics, 99 bands, k·p interpolation between the k-points): 3.8 min on 4 vCPUs (Intel Xeon)."]}}